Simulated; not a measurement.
{"property": "migration barrier of a dopant or an impurity", "host": "GaAs", "host_structure": "zinc-blende", "guest": "Ag", "defect": "interstitial Ag", "charge": 1, "unpaired_electrons": 0, "choice_of_charge": "A rough first look in r²SCAN tried the charges +2, +1 and 0, and set aside +2 and 0, for which it had no lowest form that held its carriers. This one was taken as the only one left. It needn't be the stable one at a given Fermi level.", "definition": "The highest point of the lowest path that was found on which the guest can travel without end in at least one direction, counted from the defect's lowest form (a form is a relaxed local minimum), at a fixed charge and spin. As for diffusion in equilibrium, the path needn't pass through that form, though a guest that starts there has to get out of it first. The guest may take a host atom's site while that atom stays beside it (within 3.3 Å for the lowest form, unless the path has a lower one, and about 4.7 Å on the way, or 0.3 Å more in the larger cell). It leaves out the energy to form the defect, and any trapping at others.", "method": "Plane-wave PAW DFT in our DFT code, on the host's r²SCAN lattice, with the supercell fixed and all atoms free. Forms were relaxed from many starts and joined by climbing-image elastic bands, in r²SCAN at 420 eV, in 64 sites with 2×2×2 k-points. The search then went on from its low forms and hops in 216 sites with one mean-value k-point. In all it took 46 relaxations and 10 bands in r²SCAN. r²SCAN's barrier is from single points on the deciding structures, at 520 eV with 2×2×2 k-points. HSE06's adds to each of those the change from r²SCAN to HSE06 in the 64-site cell, where both relaxed the forms and the bands. HSE06 had no search of its own. The barrier has no spin polarisation. Single points at 420 eV, with the searches' k-points, then tested the lowest form and the highest saddle against r²SCAN's triplet and, if that lay under 2.5 eV above, against a start with opposite spins. Warnings about magnetism can come from those. A charged cell has a uniform background, and no correction, which would nearly cancel in a barrier. There is no zero-point, thermal, spin–orbit or added dispersion term.", "known_errors": "Against measured barriers of interstitials, r²SCAN missed 13 in covalent semiconductors, mostly silicon, by 0.11 eV on average (at worst 0.75 too low); 5 of H, Li and He in TiO₂, SnO₂ and In₂O₃ by 0.42 eV on average (at worst 1.15 too low); and 10 loosely measured ones, most in nitrides, by 0.43 eV on average (at worst 1.15 too low). HSE06 did about as well. None was of a halogen or in HfO₂, ZrO₂ or Al₂O₃, and a measured barrier can include trapping or be along a harder direction. The search can miss a lower form or path. A second one, with other random starts and twice the effort, moved 3 of 97 barriers by over 0.1 eV. VASP, on the same structures, came within 0.02 eV of 18 r²SCAN barriers of closed-shell defects in hosts with a gap, on average, and 0.11 at worst.", "migration_barrier_eV": {"r2SCAN": 0.28, "HSE06": 0.33}, "r2SCAN_barrier_is_for_travel": "in all three dimensions", "directions": {"about": "These are r²SCAN's as relaxed, and those by extent count from form A. Directions and planes are in the conventional cell, and stand for their equivalents, which together may span more dimensions than one path does. All but the lowest had a lighter search, and so are upper bounds.", "r2SCAN_barriers_by_extent_of_travel_eV": {"in all three dimensions": 0.27}}, "path": {"about": "Structures and energies here are r²SCAN's as relaxed, before the final single points, and energies count from form A. A letter stands for all of a form's copies by symmetry, and a hop may be taken either way. Up to five of the lowest forms are listed, with those on the path. Other atoms than those named may lie well off their sites.", "forms": {"A": {"r2SCAN_energy_eV": 0.0, "is": "Ag between the sites. Nearest to the guest are 4 Ga at 2.61 Å and 6 As at 2.88 to 2.89 Å."}, "B": {"r2SCAN_energy_eV": 0.08, "is": "Ag between the sites. Nearest to the guest are 4 As at 2.59 to 2.60 Å and 6 Ga at 2.89 to 2.91 Å."}}, "hops": [{"hop": 1, "between": ["A", "B"], "largest_moves": "Ag by 2.5 Å", "r2SCAN_energies_along_it_eV": [0.0, 0.16, 0.27, 0.23, 0.13, 0.08], "is_the_highest": true}], "a_sequence_of_hops_that_repeats": [1, 1], "at_the_highest_saddle": "Nearest to the guest are 3 As at 2.53 Å and 3 Ga at 2.57 Å."}, "r2SCAN_as_relaxed_by_sites_in_the_supercell_eV": {"64": 0.28, "216": 0.27, "64, for the larger cell's form and saddle": 0.28}, "structures": {"about": "The cells are the host's r²SCAN ones. The atoms are those within 4.5 Å of the guest, in Å from it, as r²SCAN relaxed them. The saddle needn't lie beside the lowest form.", "space_group": "F-43m (216)", "conventional_cell_ang": [[5.667, 0.0, 0.0], [0.0, 5.667, 0.0], [0.0, 0.0, 5.667]], "supercell_ang": [[0.0, 0.0, 17.001], [17.001, 0.0, 0.0], [0.0, 17.001, 0.0]], "lowest_form": ["Ag 0.00 0.00 0.00", "Ga 1.51 1.51 -1.51", "Ga -1.51 -1.51 -1.50", "Ga 1.50 -1.51 1.51", "Ga -1.51 1.50 1.51", "As 0.00 0.00 -2.88", "As 2.88 0.00 0.00", "As 0.00 2.88 0.00", "As -0.01 -2.89 0.01", "As -2.89 -0.01 0.01", "As -0.01 -0.01 2.89"], "highest_saddle": ["Ag 0.00 0.00 0.00", "As 0.86 -0.85 -2.22", "As 0.86 2.22 0.85", "As -2.22 -0.86 0.86", "Ga -0.70 -2.37 -0.70", "Ga -0.70 0.70 2.37", "Ga 2.37 0.70 -0.70", "As -2.02 2.02 -2.02", "Ga -3.51 0.63 -0.63", "Ga -0.62 0.63 -3.51", "Ga -0.62 3.51 -0.63", "Ga 2.18 -2.18 2.18", "As 0.78 -3.64 0.78", "As 0.78 -0.78 3.64", "As 3.64 -0.78 0.78"]}, "warnings_in_any_run_including_those_set_aside": {"cutoff_below_recommended": "The cutoff of 420 eV is below the recommended 500 eV.", "lost_moment": "An atom or the cell lost its initial magnetic moment.", "neb_end_point": "The last end point is at least 0.089 eV higher than another geometry on the same side of the energy maximum, so the barrier from this end point is underestimated.", "no_starting_moments": "The calculation may have missed a lower-energy magnetic state."}, "run_times": ["a first look at one charge, with several r²SCAN relaxations side by side, in our DFT code (65 atoms): 814 s on 16 vCPUs (AMD EPYC).", "a stretch of the search, which is many r²SCAN relaxations and elastic bands, in our DFT code, 2 runs (65 atoms): 461 to 3,386 s each on 16 vCPUs (AMD EPYC).", "r²SCAN single point, in our DFT code, 2 runs (65 atoms): 70 to 71 s each on 16 vCPUs (AMD EPYC).", "a stretch of the search, which is many r²SCAN relaxations and elastic bands, in our DFT code (217 atoms): 2,568 s on 32 vCPUs (AMD EPYC).", "r²SCAN single point, at the higher cutoff and on the finer mesh, in our DFT code, 3 runs (217 atoms): 543 to 829 s each on 16 vCPUs (AMD EPYC).", "relaxations in r²SCAN and then in HSE06, in our DFT code, 2 runs (65 atoms): 258 to 337 s each on 16 vCPUs (AMD EPYC).", "elastic bands in r²SCAN and then in HSE06, with their ends' relaxations, in our DFT code (65 atoms): 1,086 s on 16 vCPUs (AMD EPYC).", "HSE06 single point, in our DFT code (65 atoms): 273 s on 16 vCPUs (AMD EPYC).", "r²SCAN single points that test a closed shell against spin-polarised states, in our DFT code (217 atoms): 783 s on 32 vCPUs (AMD EPYC).", "r²SCAN and HSE06 single points that test a closed shell against spin-polarised states, in our DFT code, 2 runs (65 atoms): 1,642 to 1,957 s each on 16 vCPUs (AMD EPYC)."]}